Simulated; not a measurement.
{"formula": "ZnAl4O7", "space_group": "C2/c", "property": "surface energy and band edges", "of": {"face": "(1 1 0)", "termination": "O, with Al at 0.22 Å beneath it as cut"}, "method": {"name": "r²SCAN on a slab, with HSE06 for the band edges that are marked so", "program": "dft", "known_error": "In our tests on ten faces, ionisation energies were on average 0.4 eV off in HSE06 and 0.8 in r²SCAN, and up to 1.1 and 1.7 too low (MgO), and seven faces' affinities 0.3 and 0.4 eV off on average, and up to 0.9 and 1.2; the surface energy is untested."}, "notes": ["The band edges are the crystal's own, and leave out the face's states in the gap.", "The cut breaks 5.2 Al–O (1.75 Å) and 5.2 Zn–O (2.01 Å) bonds per nm², for the two new faces together.", "The slab is bare and stoichiometric. A learned potential (PET-OMat) chose its cut and starting positions, from which r²SCAN relaxed it, with its middle held. A reconstruction may have been missed.", "The remaining notes are on the crystal's structure and ground state.", "The gap in r²SCAN is typically 20 to 30% too narrow, by our tests."], "structure": {"cell": {"a": 12.597, "b": 8.923, "c": 5.134, "beta": 109.3}, "sites": [["Zn", "4e", 0, 0.18, 0.25], ["Al", "8f", 0.1127, 0.4368, 0.6646], ["Al", "8f", 0.1564, 0.087, 0.8236], ["O", "4e", 0, 0.4706, 0.25], ["O", "8f", 0.108, 0.2434, 0.61], ["O", "8f", 0.1091, 0.0705, 0.1068], ["O", "8f", 0.1957, 0.4419, 0.0324]], "relaxed_in": "r²SCAN", "starting_structure": "a guess, made by putting other elements into another crystal's structure, and relaxing or resizing it with learned potentials", "slab": {"atoms": 72, "thickness_A": 21.4, "surface_cell": {"a": 5.13, "b": 7.72, "gamma": 74.4}}}, "values": {"surface_energy_J_per_m2": 1.61, "ionisation_energy_eV": 7.21, "electron_affinity_eV": 2.52, "ionisation_energy_hse06_eV": 8.03, "electron_affinity_hse06_eV": 2.18, "gap_at_face_eV": 3.52, "filled_surface_states_above_valence_top_eV": 0.62, "empty_surface_states_below_conduction_bottom_eV": 0.55, "tensile_surface_stress_averaged_over_directions_N_per_m": -1.2, "outer_atoms_move_out_from_slab_middle_A": {"O": 0.07}}, "ground_state": {"method": "r²SCAN", "program": "dft", "energy_above_hull_meV_per_atom": 88, "magnetic_order": "none"}, "run_times": {"this_property": ["The learned potential PET-OMat, first guess at the structure, which DFT may not use (24 atoms): 13 s on 4 vCPUs (AMD EPYC).", "The learned potential PET-OMat, screening and relaxations of candidate slabs, 4 runs: from 2.0 min (at most 128 atoms, 1 face) to 10 min (at most 128 atoms, 14 faces) on 16 vCPUs (AMD EPYC), summing to 20 min.", "r²SCAN relaxation in a fixed cell, 6 runs (cell with vacuum): from 18 s (96 atoms, 4 k-points, 5 steps) to 57 s (144 atoms, 4 k-points, 6 steps) on 16 vCPUs (AMD EPYC), summing to 3.0 min.", "r²SCAN single point, 9 runs (cell with vacuum): from 11 s (48 atoms, 6 k-points) to 49 s (144 atoms, 6 k-points) on 16 vCPUs (AMD EPYC), summing to 3.1 min.", "r²SCAN single point, 3 runs (24 atoms): from 14 s to 17 s (both of those: 48 k-points) on 4 vCPUs (AMD EPYC), summing to 46 s.", "r²SCAN single point with band energies, 3 runs (cell with vacuum): from 43 s (72 atoms, 12 k-points, bands at 29 k-points) to 1.8 min (144 atoms, 6 k-points, bands at 17 k-points) on 16 vCPUs, summing to 3.3 min.", "r²SCAN single point with band energies, 2 runs (24 atoms, bands at 1 k-point): 8 s (30 k-points) and 9 s (36 k-points) on 4 vCPUs (AMD EPYC).", "HSE06 single point with band energies (24 atoms, 30 k-points, bands at 2 k-points): 23 s on 16 vCPUs (AMD EPYC).", "HSE06 single point, 3 runs (cell with vacuum): from 35 s (48 atoms, 6 k-points) to 1.9 min (96 atoms, 4 k-points) on 16 vCPUs, summing to 3.3 min.", "Together these used 8.9 vCPU-hours.", "These runs were for 3 cuts of its faces together."]}}